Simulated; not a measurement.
{"formula": "Rb2ScNp3O12", "space_group": "C2/m", "property": "electric field gradients and quadrupole couplings", "method": {"name": "r²SCAN+U (U = 1 eV on Np)", "program": "dft", "known_error": "In our tests on 74 crystals, none a known magnet or with a U, 83 quadrupole couplings lay typically 10% from the measured ones, but small ones can be far off, and in four salts with nearly degenerate d orbitals Fe's Mössbauer splittings were mostly 1.6 to 3 times too large."}, "notes": ["The gradients are for atoms at rest. Vzz is the tensor's principal value of largest size. A coupling is the size of eQVzz/h, for the isotope's tabulated quadrupole moment Q (Stone, IAEA, INDC(NDS)-0833, 2021). A site's number counts its element's sites in the structure's order.", "Spin–orbit coupling is left out, which can move the gradients at and beside Np. In our tests it moved some heavy elements' by next to nothing, and Bi's in Bi₂Se₃ by over half.", "The gradients are those of the magnetic state, whose order, uneven filling of the orbitals or slight distortion can give a site a gradient or an asymmetry that the structure's symmetry forbids. Where it makes a site's atoms differ, the largest is given. An NQR line leaves out the hyperfine field of that order, which would split it.", "The remaining notes are on the crystal's structure and ground state.", "The ground state's moments on neptunium are the spins alone, without the orbital moments that spin–orbit coupling brings. The real moments on neptunium, and their order, may be quite different, or they may vanish.", "With spin–orbit coupling a gap in r²SCAN+U is usually too narrow, so it needn't be nearer the real one than the gap without.", "r²SCAN+U can choose the wrong magnetic order, or give one to a crystal that really has none.", "With a U, an order of the f orbitals can distort a crystal far more than it really does."], "caution": "Some of these results are doubtful; see the notes after them.", "structure": {"cell": {"a": 12.775, "b": 7.831, "c": 7.558, "beta": 121.85}, "sites": [["Rb", "4i", 0.3832, 0, 0.6498], ["Sc", "2a", 0, 0, 0], ["Np", "2c", 0, 0, 0.5], ["Np", "4e", 0.25, 0.25, 0], ["O", "4i", 0.0618, 0, 0.3177], ["O", "4i", 0.3219, 0, 0.0673], ["O", "8j", 0.1242, 0.1878, 0.6742], ["O", "8j", 0.1279, 0.1929, 0.0641]], "relaxed_in": "r²SCAN+U (U = 1 eV on Np)", "starting_structure": "a calculated one from the Alexandria database"}, "values": {"sites": {"Rb": {"Vzz_1e21_V_per_m2": 0.4, "asymmetry": 0.09, "isotope": "87Rb", "quadrupole_coupling_size_MHz": 1.29, "highest_NQR_line_MHz": 0.643}, "Sc": {"Vzz_1e21_V_per_m2": 0.94, "asymmetry": 0.61, "Vzz_axis": "at 72° to its shortest bond (to O)", "isotope": "45Sc", "quadrupole_coupling_size_MHz": 4.99, "highest_NQR_line_MHz": 1.03}, "Np1": {"Vzz_1e21_V_per_m2": null}, "Np2": {"Vzz_1e21_V_per_m2": null}, "O1": {"Vzz_1e21_V_per_m2": 4.51, "asymmetry": 0.19, "isotope": "17O", "quadrupole_coupling_size_MHz": 2.79, "highest_NQR_line_MHz": 0.832}, "O2": {"Vzz_1e21_V_per_m2": -3.52, "asymmetry": 0.97, "isotope": "17O", "quadrupole_coupling_size_MHz": 2.18, "highest_NQR_line_MHz": 0.579}, "O3": {"Vzz_1e21_V_per_m2": 3.76, "asymmetry": 0.58, "isotope": "17O", "quadrupole_coupling_size_MHz": 2.33, "highest_NQR_line_MHz": 0.66}, "O4": {"Vzz_1e21_V_per_m2": 3.83, "asymmetry": 0.31, "isotope": "17O", "quadrupole_coupling_size_MHz": 2.37, "highest_NQR_line_MHz": 0.699}}}, "ground_state": {"method": "r²SCAN+U", "program": "dft", "energy_above_hull_meV_per_atom": 55, "magnetic_order": "antiferromagnetic"}, "notes_on_the_results": {"notes": ["In 10²¹ V/m², Vzz comes out as +43.4 (asymmetry 0.37) at Np1 and +36.8 (asymmetry 0.41) at Np2. That isn't given as a value, since the f shell may be partly filled, and this calculation can't be relied on for which of its orbitals are filled.", "Where the asymmetry is near 1, Vzz's sign and axis say little.", "The remaining notes are on the crystal's structure and ground state.", "The crystal's relaxation began in space group R-3m with 18 atoms in the primitive cell, and didn't keep that symmetry.", "The electrons with a U may settle in several states, and this is the lowest that a search found in this cell."]}, "run_times": {"this_property": ["r²SCAN+U single point with electric field gradients (18 atoms, 5×5×5 k-mesh, spin-polarised): 99 s on 16 vCPUs (Intel Xeon)."]}}